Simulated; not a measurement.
{"formula": "BeSnSb2", "space_group": "I-42d", "property": "piezoelectric response", "method": {"name": "r²SCAN+rVV10, from the Berry phases and stresses of strained cells, the Born charges and the vibrations at Γ, at 0 K, with the response to a field in r²SCAN", "program": "dft", "known_error": "In our tests of r²SCAN on three crystals like wurtzite, d₃₃ was 2 to 20% from the measured one, and a soft crystal's coefficients, or those whose electrons' and atoms' parts largely cancel, can be much further off."}, "notes": ["The coefficients are the independent ones of one domain, in Voigt's notation, with x along a and y in the plane of a and b. e is for a held strain, and d for a free crystal.", "The remaining notes are on the crystal's structure and ground state.", "With spin–orbit coupling a gap in r²SCAN+rVV10 is usually too narrow, so it needn't be nearer the real one than the gap without."], "caution": "Some of these results are doubtful; see the notes after them.", "structure": {"cell": {"a": 6.052, "c": 12.144}, "sites": [["Be", "4a", 0, 0, 0], ["Sn", "4b", 0, 0, 0.5], ["Sb", "8d", 0.1979, 0.25, 0.125]], "relaxed_in": "r²SCAN+rVV10", "starting_structure": "a calculated one, made by putting other elements into a structure from the Materials Project or the Crystallography Open Database and relaxing it with the learned potential PET-OMat"}, "values": {"largest_longitudinal_e_C_per_m2": 0.02, "largest_longitudinal_d_pC_per_N": 0.2, "largest_shear_d_pC_per_N": 0.5, "size_of_hydrostatic_d_pC_per_N": 0.0, "largest_longitudinal_g_mV_m_per_N": 1.6, "largest_thickness_coupling_k2_percent": 0.0, "largest_shear_thickness_coupling_k2_percent": 0.0, "largest_clamped_film_e31f_C_per_m2": 0.02, "largest_harvesting_figure_GPa": 0.0, "e_C_per_m2": {"e14": -0.01, "e36": -0.02}, "d_pC_per_N": {"d14": -0.3, "d36": -0.5}, "elastic_constants_GPa": {"C11": 87.7, "C12": 39.3, "C13": 36.2, "C33": 86.8, "C44": 42.3, "C66": 45.0}}, "ground_state": {"method": "r²SCAN+rVV10", "program": "dft", "energy_above_hull_meV_per_atom": 0, "magnetic_order": "none"}, "notes_on_the_results": {"notes": ["The longitudinal e is largest in size along (x, y, z) = (0.58, 0.58, 0.58), at −0.02 C/m². Of that, −0.35 comes from the electrons with the atoms held, and +0.33 from the atoms' shifts.", "A plate's most nearly longitudinal thickness vibration has a coupling k² of under 0.1%, however the plate is cut. A shear thickness vibration's k² is under 0.1% in any cut.", "In a film that its substrate holds in the plane, the transverse coefficient e₃₁,f, which is the charge on its faces for a stretch in the plane, is up to 0.02 C/m² in size, with the film's normal along c. The harvesting figure e₃₁,f²/ε is under 0.1 GPa.", "In size, the largest longitudinal d is 0.2 pC/N, along (x, y, z) = (0.58, 0.58, 0.58). The largest voltage coefficient g of a plate with electrodes on its faces, which is d over the free crystal's permittivity, both along its normal, is 1.6 mV m/N, along (x, y, z) = (0.57, 0.57, 0.58). The largest shear coefficient of any cut is 0.5 pC/N in size, with the field along c, and the shear in the plane normal to the field. The crystal isn't polar, so an equal pressure on all sides gives no polarisation.", "No total e here reaches 0.1 C/m², and two programs' values can differ by 0.02 C/m², so e and the figures that follow from it are rough.", "Spin–orbit coupling closes the gap in r²SCAN+rVV10, so these values, which leave it out, may be far off.", "The remaining notes are on the crystal's structure and ground state.", "In r²SCAN+rVV10, a gap as narrow as this crystal's is often half the real one, or less."]}, "run_times": {"this_property": ["r²SCAN+rVV10 finite-difference Γ-point phonons with their ground state (8 atoms, 200 k-points): 3.4 min on 16 vCPUs (AMD EPYC).", "r²SCAN DFPT permittivity and Born charges with their ground state (8 atoms, 200 k-points, 800-point k-mesh for the field's response in a reduced basis): 5.4 min on 16 vCPUs (AMD EPYC).", "r²SCAN+rVV10 single point with Berry-phase polarisation (8 atoms, 8×8×8 k-mesh): 99 s on 4 vCPUs (Intel Xeon).", "r²SCAN+rVV10 single point with Berry-phase polarisation, 4 runs (8 atoms, 8×8×8 k-mesh): 52 to 79 s each on 16 vCPUs, summing to 4.5 min.", "Together these used 3.7 vCPU-hours."]}}